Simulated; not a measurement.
{"formula": "TlCl", "space_group": "Pm-3m", "property": "the bulk modulus, at the volume where the RPA's energy is least", "method": {"name": "the RPA on the bulk modulus, starting from the crystal as relaxed in r²SCAN+rVV10", "program": "VASP 6.6.1; our DFT code", "by_quantity": ["bulk modulus: RPA"], "in_general": "Exact exchange plus correlation in the random-phase approximation (RPA), on r²SCAN's orbitals, at five volumes, without vibrations. The ground state's own method gives the curve's shape. Against measurements listed by Goldzak et al. (2022) and Levämäki et al. (2014), it missed on average by 2% for seven simple insulators, 4% for ten nonmagnetic transition metals and 7% for five soft metals. r²SCAN missed by 3, 8 and 6%. VASP gives the exchange and correlation energies, or our DFT code for a soft metal, and in a check the other repeats them. Our own scripts choose the cells, combine and extrapolate the runs, and fit the curve.", "caveats": ["The error is judged from the energies' scatter and their changes with the settings, and from the error of the volume, on which a modulus depends steeply. It leaves out the RPA's own error."]}, "notes": ["VASP calculated the energy by the RPA, with exact exchange, on r²SCAN's orbitals, at 22.35, 24.70, 27.30, 30.17 and 33.34 Å³ per atom.", "The error is judged from the energies' scatter and their changes with the settings, and from the error of the volume, on which a modulus depends steeply. It leaves out the RPA's own error. The calculations went as far as 125 k-points."], "values": {"bulk_modulus_by_the_RPA_in_GPa": 29}, "structure": {"cell": {"a": 3.794}, "sites": [["Tl", "1a", 0, 0, 0], ["Cl", "1b", 0.5, 0.5, 0.5]], "relaxed_in": "r²SCAN+rVV10", "starting_structure": "a measured one from the Crystallography Open Database"}, "notes_on_the_results": {"notes": ["Bulk modulus by the RPA: 29 ± 2 GPa, at zero pressure and without vibrations. That is at 27.68 Å³ per atom, where its energy is least.", "From the same cells r²SCAN+rVV10 gives 32 GPa, at its own 27.30 Å³ per atom, and 30 at the RPA's volume.", "At those volumes the RPA's energy lies 144, 41, 0, 17 and 74 meV per atom above the lowest of them, and r²SCAN+rVV10's figures are 133, 30, 0, 25 and 89.", "r²SCAN+rVV10's curve is scaled and tilted to fit the RPA's energies, which scatter about it by 2.5 meV per atom. The symmetry is kept, so nothing here tests whether the crystal is stable."], "on_the_method": {"uncertainty_of_the_calculation": {"bulk modulus": "1.7 GPa"}}}, "run_times": {"this_calculation": ["Our DFT code, r²SCAN+rVV10 relaxation in a fixed cell, 5 runs (2 atoms, 686 k-points, 1 step): 2 to 4 s each on 4 vCPUs, summing to 15 s."]}}